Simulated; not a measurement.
{"formula": "Sc4GeSe3", "space_group": "I4/mmm", "property": "Bader charges", "method": {"name": "r²SCAN, with Bader's analysis of the density", "program": "our DFT code", "known_error": "In our tests on over 100 crystals, our DFT code's and VASP's mean charges of an element differed by 0.01 e in the median, and by about 0.3 e at most, in perchlorates, where our DFT code's match a calculation with all the electrons."}, "notes": ["A Bader charge is not an oxidation state: in a salt it's usually smaller, and in an alloy it also counts how the atoms share the space.", "Our own script averages the atoms' charges, and gives any maximum of the density on a bond between two like atoms of a non-metal or metalloid to those atoms.", "Electrons between the atoms, as in an electride, count as an atom's unless the density has a maximum there."], "values": {"mean_charges_e": {"Sc": 1.61, "Ge": -1.94, "Se": -1.5}, "mean_basin_volumes_Å3": {"Sc": 11.5, "Ge": 30.9, "Se": 29.2}}, "structure": {"cell": {"a": 5.463, "c": 11.009}, "sites": [["Sc", "4c", 0, 0.5, 0], ["Sc", "4e", 0, 0, 0.2401], ["Ge", "2a", 0, 0, 0], ["Se", "2b", 0, 0, 0.5], ["Se", "4d", 0, 0.5, 0.25]], "relaxed_in": "r²SCAN", "starting_structure": "a calculated one from the Alexandria database"}, "ground_state": {"method": "r²SCAN", "program": "our DFT code", "energy_above_hull_meV_per_atom": 0, "magnetic_order": "none"}, "run_times": {"this_property": ["Our DFT code, r²SCAN single point with Bader charges (8 atoms, 600 k-points): 16 s on 4 vCPUs (AMD EPYC)."]}}